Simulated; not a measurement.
{"formula": "(NH4)2PdCl6", "space_group": "Fm-3m", "property": "orbital make-up of the electronic states", "method": {"name": "r²SCAN+rVV10, with Löwdin's projections of the states", "program": "our DFT code", "known_error": "In our tests on 61 crystals, our DFT code and VASP agreed within 0.05 eV on a centre and 1 point on a share nine times in ten, but another choice of orbitals often changes a share by 10 to 60% of itself, and typically moves a centre by 0.1 eV, or by 0.3 for an early metal's d and 0.7 for a metal's p."}, "notes": ["Our DFT code projects the states on free atoms' orbitals, made orthogonal by Löwdin's method, and our own script averages over energy, so counts and shares are approximate.", "A shell's centre is the mean energy of the middle 80% of its filled states, over all its element's atoms, and its marks are the means around their 10% and 90% points. Its count includes its share of the bonds, so a formally empty shell has one too.", "What a shell has below the lowest energy that is counted, as in the 2s bands of N, O and F, is left out, so its count can be short.", "Energies are from the valence-band top, and states are counted down to −12 eV. A shell may have gaps between its marks, so its centre is a mean and needn't be a level. Weight in a distant band can pull a mark far out, and the centre too.", "The shares of the highest filled and the lowest empty state are means over any states that are degenerate with them. Those within 0.3 eV can differ, since a flatter band nearby can outweigh that state.", "The rest of the states lies in shells that aren't named, such as most elements' outer s, or in no orbital, as between the atoms. Most metals' empty p shells aren't projected on, so their neighbours' counts and shares take in part of that weight."], "caution": "The crystal's structure or ground state is in some doubt; see the notes after the results.", "values": {"filled_shells": {"N 2p": {"electrons_per_atom": 4.2, "centre_eV": -7.41, "lower_mark_eV": -7.5, "upper_mark_eV": -7.2}, "H 1s": {"electrons_per_atom": 0.4, "centre_eV": -7.41, "lower_mark_eV": -7.5, "upper_mark_eV": -6.7}, "Pd 4d": {"electrons_per_atom": 8.2, "centre_eV": -3.44, "lower_mark_eV": -4.6, "upper_mark_eV": -0.6}, "Cl 3p": {"electrons_per_atom": 5.4, "centre_eV": -1.47, "lower_mark_eV": -3.9, "upper_mark_eV": -0.3}}, "shares_within_0.3_eV_of_the_valence_band_top_percent": {"Cl 3p": 97, "Pd 4d": 2}, "shares_within_0.3_eV_of_the_conduction_band_bottom_percent": {"Cl 3p": 56, "Pd 4d": 37, "the rest": 6}, "shares_of_the_highest_filled_state_percent": {"Cl 3p": 100}, "shares_of_the_lowest_empty_state_percent": {"Cl 3p": 53, "Pd 4d": 40, "the rest": 7}}, "structure": {"cell": {"a": 9.697}, "sites": [["N", "8c", 0.25, 0.25, 0.25], ["H", "32f", 0.311, 0.311, 0.311], ["Pd", "4a", 0, 0, 0], ["Cl", "24e", 0.2401, 0, 0]], "relaxed_in": "r²SCAN+rVV10", "starting_structure": "a calculated one from the Materials Project"}, "ground_state": {"method": "r²SCAN+rVV10", "program": "our DFT code", "energy_above_hull_meV_per_atom": 5, "magnetic_order": "none"}, "notes_on_the_results": {"notes": ["The remaining notes are on the crystal's structure and ground state.", "The crystal lies 5 meV per atom above another structure of this formula, one from the Materials Project in space group P2_1/c.", "In our tests on crystals of molecules, so narrow a gap in r²SCAN+rVV10 was typically 25 to 40% narrower than HSE06's."]}, "run_times": {"this_property": ["Our DFT code, r²SCAN+rVV10 single point with density of states (17 atoms, 5×5×5 k-mesh, 10×10×10 k-mesh for the density of states): 5 s on 16 vCPUs (AMD EPYC)."]}}